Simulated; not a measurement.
{"formula": "BiMn2SnO6", "space_group": "P1", "property": "band gap", "method": {"name": "HSE06, without phonons or spin–orbit coupling, but for the values that name the coupling", "program": "dft", "known_error": "In our tests on 44 magnetic insulators of 3d metals, HSE06 missed the measured gap, mostly an edge of absorption, by 0.7 eV on average, and was usually too wide."}, "notes": ["Whether the gap is direct is judged in the zone of the magnetic cell, which is twice as large as the crystal's primitive cell and folds its bands.", "Excitations within a partly filled d shell can absorb light far below this gap.", "That is with the moments along c, and is only an estimate, since a magnet's band edges may be other states in the two methods.", "The remaining notes are on the crystal's structure and ground state.", "r²SCAN+U can choose the wrong magnetic order, or give one to a crystal that really has none."], "values": {"band_gap_eV": 2.64, "gap_type": "indirect", "least_direct_gap_eV": 2.68, "band_gap_with_spin_orbit_eV": 2.59, "sizes_of_the_largest_moments_within_atomic_spheres_μB": {"Mn": 4.15}}, "structure": {"cell": {"a": 5.32, "b": 5.429, "c": 5.789, "alpha": 62.41, "beta": 64.75, "gamma": 62.03}, "sites": [["Bi", "1a", 0, 0, 0], ["Mn", "1a", 0.2244, 0.1945, 0.365], ["Mn", "1a", 0.7335, 0.7233, 0.8119], ["Sn", "1a", 0.5241, 0.5103, 0.4439], ["O", "1a", 0.1409, 0.8136, 0.6074], ["O", "1a", 0.3429, 0.5351, 0.1721], ["O", "1a", 0.4327, 0.1198, 0.6206], ["O", "1a", 0.5811, 0.9032, 0.148], ["O", "1a", 0.7955, 0.4144, 0.6586], ["O", "1a", 0.9309, 0.3362, 0.1726]], "relaxed_in": "r²SCAN+U (U = 1.7 eV on Mn)", "starting_structure": "a calculated one from the Alexandria database"}, "ground_state": {"method": "r²SCAN+U", "program": "dft", "energy_above_hull_meV_per_atom": 84, "band_gap_eV": 1.44, "band_gap_with_spin_orbit_eV": 1.4, "magnetic_order": "antiferromagnetic"}, "notes_on_the_results": {"notes": ["The gap with spin–orbit coupling is HSE06's, less the 0.05 eV that the coupling takes from the gap in r²SCAN+U on this structure."]}, "run_times": {"this_property": ["HSE06 single point with band energies (20 atoms, 36 k-points, bands at 10 k-points, spin-polarised): 1.9 min on 16 vCPUs (AMD EPYC)."]}}